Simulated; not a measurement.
{"formula": "NaBaUN3", "space_group": "C2/c", "property": "orbital make-up of the electronic states", "method": {"name": "r²SCAN, with Löwdin's projections of the states", "program": "our DFT code", "known_error": "In our tests on 61 crystals, our DFT code and VASP agreed within 0.05 eV on a centre and 1 point on a share nine times in ten, but another choice of orbitals often changes a share by 10 to 60% of itself, and typically moves a centre by 0.1 eV, or by 0.3 for an early metal's d and 0.7 for a metal's p."}, "notes": ["Our DFT code projects the states on free atoms' orbitals, made orthogonal by Löwdin's method, and our own script averages over energy, so counts and shares are approximate.", "A shell's centre is the mean energy of the middle 80% of its filled states, over all its element's atoms, and its marks are the means around their 10% and 90% points. Its count includes its share of the bonds, so a formally empty shell has one too.", "What a shell has below the lowest energy that is counted, as in the 2s bands of N, O and F, is left out, so its count can be short.", "Energies are from the valence-band top, and states are counted down to −12 eV, or −17 for Ba 5p. A shell may have gaps between its marks, so its centre is a mean and needn't be a level. Weight in a distant band can pull a mark far out, and the centre too.", "In reality the 5f states of U are much changed by spin–orbit coupling and by correlation, which are left out, so their figures are only a rough guide.", "The shares of the highest filled and the lowest empty state are means over any states that are degenerate with them. Those within 0.3 eV can differ, since a flatter band nearby can outweigh that state.", "The rest of the states lies in shells that aren't named, such as most elements' outer s, or in no orbital, as between the atoms. Most metals' empty p shells aren't projected on, so their neighbours' counts and shares take in part of that weight.", "The empty d shell of Ba is projected on for the shares, and not for the counts.", "The d shells of Ba and U are wide enough to take in part of the neighbours' states, so their weight in the filled states can be too high.", "These states are calculated without spin–orbit coupling, which would split Ba 5p.", "The remaining notes are on the crystal's structure and ground state.", "In our tests against measurement, r²SCAN bound U₂N₃ too strongly, by 0.12 to 0.15 eV per atom, though it had UN's formation energy right.", "The gap in r²SCAN is typically 20 to 30% too narrow, by our tests.", "With spin–orbit coupling a gap in r²SCAN is usually too narrow, so it needn't be nearer the real one than the gap without."], "structure": {"cell": {"a": 5.936, "b": 12.358, "c": 5.985, "beta": 101.99}, "sites": [["Na", "4e", 0, 0.0675, 0.25], ["Ba", "4e", 0, 0.7506, 0.25], ["U", "4e", 0, 0.4321, 0.25], ["N", "4e", 0, 0.2711, 0.25], ["N", "8f", 0.1942, 0.4454, 0.9975]], "relaxed_in": "r²SCAN", "starting_structure": "a calculated one from the Alexandria database"}, "values": {"filled_shells": {"Ba 5p": {"electrons_per_atom": 5.9, "centre_eV": -12.77, "lower_mark_eV": -13.5, "upper_mark_eV": -11.7}, "U 6d": {"electrons_per_atom": 2.3, "centre_eV": -3.17, "lower_mark_eV": -8.2, "upper_mark_eV": -1.4}, "U 5f": {"electrons_per_atom": 2.7, "centre_eV": -1.63, "lower_mark_eV": -3.4, "upper_mark_eV": -0.5}, "N 2p": {"electrons_per_atom": 4.0, "centre_eV": -2.1, "lower_mark_eV": -3.5, "upper_mark_eV": -0.6}}, "shares_within_0.3_eV_of_the_valence_band_top_percent": {"N 2p": 65, "U 5f": 19, "Ba 5d": 3, "U 6d": 3, "the rest": 10}, "shares_within_0.3_eV_of_the_conduction_band_bottom_percent": {"U 5f": 66, "Ba 5d": 17, "U 6d": 4, "N 2p": 4, "the rest": 9}, "shares_of_the_highest_filled_state_percent": {"N 2p": 68, "U 5f": 17, "Ba 5d": 3, "U 6d": 1, "the rest": 10}, "shares_of_the_lowest_empty_state_percent": {"U 5f": 61, "Ba 5d": 25, "U 6d": 4, "N 2p": 2, "the rest": 8}}, "ground_state": {"method": "r²SCAN", "program": "our DFT code", "energy_above_hull_meV_per_atom": 32, "magnetic_order": "none"}, "notes_on_the_results": {"notes": ["The highest energy at which Ba 5p holds most of the states is −12.22 eV, and the next band begins 0.20 eV above that."]}, "run_times": {"this_property": ["Our DFT code, r²SCAN single point with density of states, 2 runs (12 atoms, 5×5×5 k-mesh, 1,210-point k-mesh for the density of states): 66 to 67 s each on 16 vCPUs (Intel Xeon).", "Of these, the runs added for the analysis of the shells (methods run: r²SCAN) used 18 vCPU-minutes.", "Of these, the runs added for the analysis of the band edges (methods run: r²SCAN) used 18 vCPU-minutes.", "A calculation may also rest on runs that weren't added for it."]}}